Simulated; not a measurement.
{"material": "ZnO with Co on 4.17% of the cation sites, stress-free", "wanted": "its permittivity, stiffness and piezoelectric constants", "series": ["ZnO with 2 X on cation sites, in a cell of 48 formula units, stress-free: the element X changes", "ZnO with n Co on cation sites, in a cell of 48 formula units, stress-free: the number n changes"], "method": "Plane-wave PAW DFT in our DFT code, at 0 K, in a neutral periodic cell of 48 formula units, Zn46Co2O48, with a smooth cutoff centred at 570 eV (510 in HSE06). Structures were searched with the learned potential PET-MAD, and relaxed on the forces of r²SCAN+rVV10. The cations are in one fixed quasi-random arrangement. The cell's a and c are relaxed, and it keeps its hexagonal shape. The moments of Co start high and parallel, and there is no Hubbard U. Values in r²SCAN, PBEsol, LDA and HSE06 are each relaxed again in that functional, on its own lattice. Gaps are between the last filled and the first empty level on four k-points that include Γ, after a search for lower electronic states. Optical permittivities and Born charges are by perturbation theory, on k-points that our DFT code refines. The ions' harmonic response, the stiffness and the Berry phases are by finite differences on a shifted 2×2×2 k-mesh, and in HSE06 on those four points.", "definitions": "Permittivities are relative and at fixed strain, stiffnesses are at fixed field, and piezoelectric constants are the proper ones. All are those of one domain, with no part from moving walls, hopping defects or a change of phase. Axis 3 is c, from a cation to the anion that it bonds along c, and the tensors are averaged about it. d33f = e33/C33 and e31f = e31 − e33·C13/C33 are a clamped film's, kt² = e33²/(e33² + ε₀·ε33·C33), and the sound speed is the longitudinal one at open circuit. The effective polar frequency is that at which one vibration with all the Born charges' strength would give the ions' part of the permittivity. The shifts are means along axis 3, for a field or a strain along it, and linearity is tested only there. Coordinations are Hoppe's effective ones.", "known_errors": ["Mean errors of r²SCAN+rVV10 against measurements at room temperature, with marks that were set beforehand: undoped wurtzites' stiffness, 5% on 15 values (mark 10%); undoped wurtzites' piezoelectric constants, 17% on 6 values (mark 20%); undoped wurtzites' static permittivity, 8% on 5 values (mark 15%); d33 in wurtzite alloys other than AlScN, 57% on 4 values (mark 30%), which misses; their gain in d33, 37% on 6 changes with doping (mark 50%); wurtzites' optical permittivity, 12% on 11 values (mark 10%) and 37% on 5 changes with doping (mark 50%), which misses.", "For ZnO and its alloys alone, the sizes were off by these amounts: static permittivity +12 to +18% (2 values); constants e +9 to +43% (3 values); constants d +71 to +122% (2 values); stiffness −19 to +14% (5 values); optical permittivity +13 to +20% (7 values).", "Most alloys' measured values are films' or resonators', and laboratories differ by up to about half, so that error may not all be the method's. Strained films, GaN's piezoelectric constants and hosts other than AlN, GaN and ZnO weren't checked against measurements.", "Against denser k-meshes, in three alloys, the semilocal permittivities, stiffnesses and e33 moved by 0.2% at most, and the shears' e by under 2%.", "In 8 polar cells VASP, along our DFT code's patterns of shifts, differed on average by 12.6% in the ions' part of ε33, 1.2% in e33 and 0.3% in C33.", "In 12 nitride alloys, the standard deviation between two or three quasi-random arrangements was 0 to 8% in e33, 1 to 12% in d33f and 0 to 5% in ε33."], "phases": {"wurtzite": {"static_permittivity_33": {"HSE06": 9.01}, "static_permittivity_11": {"HSE06": 8.1}, "optical_permittivity_33": {"HSE06": 3.79}, "optical_permittivity_11": {"HSE06": 3.73}, "e33_C_per_m2": {"HSE06": 1.15}, "e31_C_per_m2": {"HSE06": -0.56}, "e15_C_per_m2": {"HSE06": -0.43}, "d33_pm_per_V": {"HSE06": 9.9}, "d31_pm_per_V": {"HSE06": -4.8}, "d15_pm_per_V": {"HSE06": -10.1}, "d33f_pm_per_V": {"HSE06": 5.27}, "e31f_C_per_m2": {"HSE06": -1.11}, "thickness_coupling_kt2_percent": {"HSE06": 7.1}, "C33_GPa": {"HSE06": 218}, "C11_GPa": {"HSE06": 213}, "C12_GPa": {"HSE06": 121}, "C13_GPa": {"HSE06": 105}, "C44_GPa": {"HSE06": 43}, "sound_speed_along_c_km_per_s": {"HSE06": 6.45}, "gap_eV": {"r²SCAN+rVV10": 0.09, "r²SCAN": 0.13, "PBEsol": 0.0, "LDA": 0.0, "HSE06": 2.03}, "lattice_constants_A": {"r²SCAN+rVV10": [3.225, 5.197], "r²SCAN": [3.236, 5.213], "PBEsol": [3.228, 5.214], "LDA": [3.186, 5.153], "HSE06": [3.25, 5.221]}, "no_value": {"r²SCAN+rVV10": "Its gap is under 0.3 eV, so no response was calculated.", "r²SCAN": "Its gap is under 0.3 eV, so no response was calculated.", "PBEsol": "Its gap is under 0.3 eV, so no response was calculated.", "LDA": "Its gap is under 0.3 eV, so no response was calculated."}, "what_explains_them_in_r²SCAN+rVV10": {"c_over_a": 1.611, "mean_u": 0.3795, "least_and_most_buckling_of_a_column_A": [0.62, 0.63], "volume_per_cation_site_A3": 23.41, "density_g_per_cm3": 5.753, "by_element": {"Zn": {"coordination": 4.0, "bond_A": 1.966, "bader_charge_e": 1.29}, "Co": {"coordination": 4.0, "bond_A": 1.97, "bader_charge_e": 1.28}, "O": {"coordination": 4.0, "bond_A": 1.967, "bader_charge_e": -1.29}}, "moment_muB": 6.0}}}, "changes": {"from": "ZnO, stress-free", "the wurtzite phase's static permittivity along c": {"HSE06": -0.03, "methods_agree_on_the_sign": "only one method"}, "the wurtzite phase's e33, in C/m²": {"HSE06": -0.01, "methods_agree_on_the_sign": "only one method"}, "the wurtzite phase's d33 with its plane clamped, in pm/V": {"HSE06": -0.03, "methods_agree_on_the_sign": "only one method"}, "the wurtzite phase's thickness coupling kt², in %": {"HSE06": 0.0, "methods_agree_on_the_sign": "only one method"}, "the wurtzite phase's C33, in GPa": {"HSE06": -1, "methods_agree_on_the_sign": "only one method"}}, "r²SCAN+rVV10_structure_of_the_wurtzite_phase": {"cell_A": [[9.676, 0.0, 0.0], [0.0, 11.173, 0.0], [0.0, 0.0, 10.395]], "fractional_positions": {"Zn": "0.0000 0.0000 0.0000; 0.1667 0.2500 0.0000; 0.0000 0.1667 0.2501; 0.1667 0.4167 0.2500; 0.0000 0.0000 0.5001; 0.1667 0.2500 0.5001; 0.0000 0.1667 0.7501; 0.1667 0.4167 0.7501; 0.0000 0.5000 0.0000; 0.1667 0.7500 0.0000; 0.0000 0.6667 0.2501; 0.1666 0.9166 0.2500; 0.0000 0.5000 0.5001; 0.1667 0.7500 0.5001; 0.0000 0.6667 0.7500; 0.1668 0.9167 0.7500; 0.3333 0.0000 0.0000; 0.5000 0.2500 0.0000; 0.3333 0.1668 0.2500; 0.5000 0.4166 0.2501; 0.5000 0.2500 0.5001; 0.3333 0.1666 0.7499; 0.5000 0.4167 0.7500; 0.3333 0.5000 0.0001; 0.4999 0.7501 0.9999; 0.3333 0.6667 0.2501; 0.5001 0.9166 0.2500; 0.3333 0.5000 0.5000; 0.5001 0.7499 0.5000; 0.3333 0.6667 0.7500; 0.4999 0.9167 0.7499; 0.6667 0.0000 0.0000; 0.8334 0.2500 0.0001; 0.6667 0.1667 0.2500; 0.8333 0.4167 0.2501; 0.6667 0.0000 0.5001; 0.8333 0.2500 0.5000; 0.6667 0.1667 0.7501; 0.8333 0.4167 0.7500; 0.6667 0.4999 0.0000; 0.8334 0.7501 0.0000; 0.8334 0.9167 0.2501; 0.6667 0.5001 0.5000; 0.8332 0.7500 0.4999; 0.6667 0.6667 0.7500; 0.8333 0.9167 0.7500", "Co": "0.3333 0.0000 0.4995; 0.6667 0.6667 0.2495", "O": "0.0000 0.0000 0.1897; 0.1666 0.2500 0.1897; 0.0000 0.1667 0.4398; 0.1666 0.4167 0.4398; 0.0000 0.0000 0.6898; 0.1667 0.2500 0.6898; 0.0000 0.1667 0.9398; 0.1667 0.4167 0.9398; 0.0000 0.5000 0.1898; 0.1667 0.7499 0.1897; 0.0000 0.6667 0.4398; 0.1663 0.9165 0.4396; 0.0000 0.5000 0.6898; 0.1667 0.7500 0.6898; 0.0000 0.6666 0.9397; 0.1667 0.9166 0.9398; 0.3333 0.0000 0.1899; 0.5000 0.2500 0.1897; 0.3333 0.1671 0.4397; 0.5000 0.4167 0.4398; 0.3333 0.0000 0.6899; 0.5000 0.2500 0.6898; 0.3333 0.1667 0.9398; 0.5000 0.4167 0.9397; 0.3334 0.5000 0.1898; 0.4996 0.7502 0.1896; 0.3333 0.6667 0.4398; 0.5004 0.9164 0.4396; 0.3333 0.5000 0.6898; 0.5000 0.7500 0.6898; 0.3333 0.6666 0.9397; 0.5000 0.9167 0.9397; 0.6667 0.0000 0.1897; 0.8334 0.2500 0.1898; 0.6666 0.1667 0.4398; 0.8333 0.4166 0.4398; 0.6667 0.0000 0.6898; 0.8333 0.2500 0.6898; 0.6667 0.1667 0.9398; 0.8334 0.4167 0.9397; 0.6667 0.4996 0.1896; 0.8337 0.7502 0.1897; 0.6667 0.6666 0.4399; 0.8333 0.9167 0.4398; 0.6667 0.5000 0.6898; 0.8333 0.7500 0.6897; 0.6667 0.6667 0.9399; 0.8333 0.9167 0.9397"}}, "run_times": ["one phase's search with PET-MAD, and its r²SCAN+rVV10 relaxations in our DFT code, 2 runs (96 atoms): 109 to 147 s each on 8 vCPUs (AMD EPYC, Intel Xeon).", "r²SCAN+rVV10 relaxations and responses to fields and strains, for 1 phase, in our DFT code (96 atoms): 637 s on 16 vCPUs (Intel Xeon).", "the phases relaxed again in r²SCAN, in our DFT code, with steps from PET-MAD (96 atoms): 169 s on 8 vCPUs (Intel Xeon).", "r²SCAN relaxations and responses to fields and strains, for 1 phase, in our DFT code (96 atoms): 202 s on 16 vCPUs (AMD EPYC).", "the phases relaxed again in PBEsol, in our DFT code, with steps from PET-MAD (96 atoms): 204 s on 8 vCPUs (Intel Xeon).", "PBEsol relaxations and responses to fields and strains, for 1 phase, in our DFT code (96 atoms): 273 s on 16 vCPUs (Intel Xeon).", "the phases relaxed again in LDA, in our DFT code, with steps from PET-MAD (96 atoms): 67 s on 8 vCPUs (AMD EPYC).", "LDA relaxations and responses to fields and strains, for 1 phase, in our DFT code (96 atoms): 364 s on 16 vCPUs (Intel Xeon).", "HSE06 relaxations and responses to fields and strains, for 1 phase, in our DFT code (96 atoms): 695 s on one H100."]}